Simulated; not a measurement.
{"material": "amorphous SiO₂/largely crystalline HfO₂ with an oxide layer of 50% Ga and 50% Sc", "family": "dipole layers between amorphous silica and largely crystalline hafnia", "design": {"dopant": "Ga", "codopant": "Sc", "share": 50}, "added_cations_1e14_per_cm2": {"Ga": 3.63, "Sc": 3.63}, "method": "Learned potentials made this structure. NEP89 quenched the two films, and PET-MAD relaxed them, and then, with every mass set to 25 u, melted the middle of the stack at 5000 K, held it at 3200 K for 4.5 ps, cooled it to 1400 K in 9 ps and then to 100 K, and relaxed it. r²SCAN at 500 eV (PAW, Γ point, dipole correction) then relaxed it for up to 12 steps, towards 0.12 eV/Å. Atoms tagged 0 stayed where the potentials put them, and those tagged 2 moved as one body. The undoped stacks' and crystalline oxides' values were calculated beforehand in the DFT code, with the same PAW files. A threshold shift is the vacuum step of a blank, which is the same stack with a layer of HfO₂, less this stack's.", "check_against_measurements": "This method missed its check: for six elements, differences between mean shifts were 0.32 V off, where 0.25 was allowed and predicting no change gives 0.44. That supports a large change's direction, and not its size. The other quantities are unchecked. No measured shift was compared for Ga. Measured with Sc alone, in other stacks: −0.05 V for a whole film of its oxide, with fixed charge taken out (Adachi et al., ECS Transactions 11(4), 157, 2007).", "limits": "There is no silicon channel, gate metal or fixed charge, and the layer was put at the interface by hand. The potentials have no explicit long-range electrostatics. PET-MAD's energies favour large dipoles more than r²SCAN's do, so it probably exaggerates differences between layers. The slab's free faces can set its gap. The melt's height is fixed by an assumed volume for each oxide, which the added thickness mostly repeats.", "note": "This is one small glass. Its step scatters from glass to glass by 0.6 to 1.2 V, depending on the layer, so only the mean of many is a prediction. A state's shares are as the DFT code divides it among the atoms, and another division would give other shares.", "zero_of_the_shifts": "The blank only adds HfO₂ to HfO₂, which should shift nothing, yet its vacuum step lies 0.26 ± 0.05 V from that of the stack with no layer, for an unknown cause. So the zero of these shifts is unsure by about that much, and those from the blank were mostly more negative than the measured ones. This layer's mean shift is negative from the blank and positive from the stack with no layer, so the calculation doesn't show which way it moves a threshold.", "threshold_shift_of_all_cells_V": {"mean": -0.052, "standard_error": 0.061, "cells": 126, "mean_from_the_stack_with_no_layer": 0.207}, "r2SCAN": {"vacuum_step_hafnia_less_silica_eV": -0.581, "slab_gap_eV": 3.652, "highest_filled_state_shares": {"O": 0.96, "Si": 0.0, "Hf": 0.04, "Sc": 0.0, "Ga": 0.0}, "lowest_empty_state_shares": {"O": 0.51, "Si": 0.02, "Hf": 0.36, "Sc": 0.05, "Ga": 0.07}, "threshold_shift_V": -0.473, "largest_force_left_eV_per_angstrom": 0.08, "dopants": {"Ga": {"effective_coordination_number": 3.95, "oxygen_bond_angstrom": 1.859, "share_of_its_oxygens_on_Si": 0.47, "share_of_its_oxygens_on_Hf": 0.47}, "Sc": {"effective_coordination_number": 4.48, "oxygen_bond_angstrom": 2.054, "share_of_its_oxygens_on_Si": 0.26, "share_of_its_oxygens_on_Hf": 0.74}}, "Si_O_Si_bridges": 42, "oxygens_on_one_Si": 12, "O_O_bonds": 0}, "structure_from_the_learned_potentials": {"cell_angstrom": [10.5, 10.5, 29.0], "elements": "O Si O O O Si Si Si Si O O Si O O Si O O Si O O O Si O O O O O Si Si Si O O O O O Si O Si O Si O O O Si Si O O O Si Si O O Si O Si O O O O O O Si O O Si O O O O O O Si Hf O O Hf O Hf O Hf O O Hf O Hf O O O O O Hf Hf Hf O O Hf O O O Hf O Hf O Hf O O O O Hf Hf Hf Hf O Hf O O O Hf O O O O O Hf O Hf O O O O Hf O O O O Hf O O O O O Hf O O O O Sc O Sc O O O Sc O Sc Ga O Ga O O Ga Ga O O", "tags": "00010110100001111010110111100011010001011100000110011110100001100101011122221121112222111111222122112222111122111222211221212211111221112122221111111111111111111111", "positions_angstrom": [[9.705, 2.914, 5.433], [5.353, 4.503, 6.844], [2.316, 9.972, 5.957], [7.676, 4.258, 11.112], [0.91, 6.389, 7.773], [9.24, 4.64, 10.732], [5.125, 10.302, 11.713], [0.956, 6.766, 6.174], [2.478, 6.548, 11.904], [6.154, 0.969, 8.039], [7.594, 1.298, 5.871], [10.492, 2.656, 8.583], [0.578, 3.699, 7.488], [7.955, 8.506, 10.478], [6.492, 1.882, 12.753], [3.096, 8.043, 11.853], [1.754, 10.001, 10.638], [9.18, 1.547, 6.209], [5.025, 9.932, 10.143], [6.654, 5.392, 6.464], [2.567, 3.16, 12.957], [2.341, 9.448, 12.084], [1.204, 1.643, 8.961], [1.356, 6.306, 13.047], [4.579, 6.287, 16.681], [8.067, 1.805, 12.255], [9.843, 4.545, 12.246], [7.882, 5.614, 7.47], [3.874, 9.891, 6.494], [2.011, 6.292, 8.959], [1.617, 6.6, 10.456], [6.501, 6.329, 10.154], [5.508, 2.968, 6.326], [3.72, 5.568, 12.069], [10.183, 0.298, 5.86], [0.75, 9.684, 6.423], [4.953, 0.424, 5.791], [7.904, 7.081, 9.756], [9.308, 1.839, 7.808], [4.037, 3.695, 9.467], [9.857, 0.445, 10.343], [5.172, 3.989, 10.663], [0.666, 5.363, 5.351], [6.073, 1.426, 6.473], [3.725, 6.947, 6.656], [9.153, 5.271, 6.625], [5.13, 4.514, 8.465], [2.682, 4.578, 9.282], [9.384, 0.804, 11.909], [10.303, 4.247, 6.166], [4.221, 5.457, 6.199], [10.005, 3.517, 9.868], [0.772, 0.129, 9.488], [8.003, 7.411, 12.892], [6.513, 4.71, 9.965], [3.804, 10.355, 8.058], [0.113, 1.567, 12.621], [2.442, 7.147, 5.72], [4.506, 8.368, 6.419], [0.769, 9.697, 8.056], [0.193, 8.203, 5.957], [7.752, 8.773, 12.085], [6.232, 9.317, 12.343], [7.91, 7.113, 8.12], [4.909, 0.551, 9.008], [3.68, 10.375, 12.512], [7.689, 4.542, 8.691], [4.14, 2.073, 9.291], [3.37, 6.848, 8.253], [1.257, 9.246, 13.268], [9.209, 6.172, 10.205], [6.618, 9.272, 16.833], [0.928, 6.593, 23.21], [0.92, 2.591, 21.642], [0.928, 5.116, 21.827], [4.426, 1.339, 23.223], [0.44, 1.153, 19.278], [0.643, 3.355, 13.306], [2.678, 5.442, 23.643], [0.906, 3.033, 19.573], [1.69, 6.723, 18.268], [7.235, 5.499, 14.84], [6.176, 4.002, 22.116], [6.178, 0.191, 23.649], [0.924, 1.336, 23.222], [7.924, 10.37, 21.828], [7.888, 9.406, 17.885], [3.127, 1.22, 19.142], [2.729, 9.061, 19.967], [4.143, 8.837, 14.994], [7.848, 7.97, 19.5], [1.864, 0.693, 17.594], [7.927, 6.592, 23.213], [4.423, 7.84, 21.635], [0.926, 10.371, 21.821], [2.874, 3.332, 16.037], [2.675, 2.633, 23.597], [7.921, 2.592, 21.637], [9.229, 3.234, 14.494], [0.958, 8.144, 19.439], [6.179, 7.882, 23.59], [7.926, 1.341, 23.221], [4.427, 10.367, 21.834], [2.676, 4.001, 22.121], [6.196, 3.792, 19.897], [6.111, 3.444, 13.094], [10.444, 0.941, 16.618], [4.26, 4.174, 14.846], [6.176, 9.254, 22.118], [9.675, 9.257, 22.107], [3.512, 7.877, 16.54], [4.408, 2.869, 19.416], [4.221, 3.543, 17.512], [4.427, 6.587, 23.218], [2.67, 7.885, 23.588], [9.669, 2.637, 23.599], [7.922, 7.842, 21.628], [0.115, 6.398, 16.991], [2.684, 3.85, 20.009], [9.677, 5.447, 23.641], [4.426, 5.116, 21.828], [1.073, 3.877, 15.249], [9.677, 7.888, 23.578], [4.453, 9.931, 19.179], [4.423, 2.588, 21.638], [2.675, 9.253, 22.113], [5.951, 1.029, 13.984], [9.685, 3.977, 19.938], [9.677, 7.3, 18.428], [7.379, 6.149, 18.934], [7.91, 4.275, 18.875], [9.678, 0.193, 23.639], [6.176, 5.441, 23.641], [9.57, 9.2, 19.977], [6.195, 9.09, 20.029], [9.533, 0.145, 18.27], [2.672, 0.19, 23.642], [5.404, 8.642, 17.701], [7.926, 5.12, 21.825], [0.928, 7.842, 21.624], [6.173, 2.633, 23.592], [9.674, 4.004, 22.122], [8.469, 1.882, 18.143], [5.597, 1.201, 18.939], [2.956, 1.379, 15.836], [9.597, 4.684, 17.326], [5.673, 4.861, 16.125], [6.883, 3.563, 17.19], [4.493, 0.207, 15.003], [3.307, 9.769, 17.444], [5.63, 1.339, 11.503], [1.444, 2.909, 17.592], [9.988, 2.95, 16.325], [6.174, 0.324, 16.452], [7.987, 4.301, 13.408], [6.714, 1.733, 17.572], [1.709, 7.307, 15.769], [7.978, 7.186, 14.7], [9.783, 7.161, 15.183], [7.065, 8.462, 15.557], [4.18, 4.07, 12.975], [0.855, 7.672, 14.166], [8.853, 9.89, 12.515], [0.757, 9.472, 17.941]]}, "structure_after_r2SCAN": {"cell_angstrom": [10.5, 10.5, 29.0], "elements": "O Si O O O Si Si Si Si O O Si O O Si O O Si O O O Si O O O O O Si Si Si O O O O O Si O Si O Si O O O Si Si O O O Si Si O O Si O Si O O O O O O Si O O Si O O O O O O Si Hf O O Hf O Hf O Hf O O Hf O Hf O O O O O Hf Hf Hf O O Hf O O O Hf O Hf O Hf O O O O Hf Hf Hf Hf O Hf O O O Hf O O O O O Hf O Hf O O O O Hf O O O O Hf O O O O O Hf O O O O Sc O Sc O O O Sc O Sc Ga O Ga O O Ga Ga O O", "tags": "00010110100001111010110111100011010001011100000110011110100001100101011122221121112222111111222122112222111122111222211221212211111221112122221111111111111111111111", "positions_angstrom": [[9.705, 2.914, 5.433], [5.353, 4.503, 6.844], [2.316, 9.972, 5.957], [7.828, 4.329, 11.139], [0.91, 6.389, 7.773], [9.382, 4.703, 10.726], [5.31, 10.341, 11.695], [0.956, 6.766, 6.174], [2.668, 6.65, 11.831], [6.154, 0.969, 8.039], [7.594, 1.298, 5.871], [10.492, 2.656, 8.583], [0.578, 3.699, 7.488], [8.096, 8.548, 10.46], [6.709, 1.933, 12.744], [3.251, 8.149, 11.742], [1.858, 10.058, 10.581], [9.18, 1.547, 6.209], [5.137, 9.954, 10.13], [6.654, 5.392, 6.464], [2.843, 3.306, 12.703], [2.523, 9.56, 12.009], [1.204, 1.643, 8.961], [1.619, 6.393, 13.034], [5.109, 6.541, 16.642], [8.303, 1.922, 12.292], [10.073, 4.611, 12.194], [7.882, 5.614, 7.47], [3.874, 9.891, 6.494], [2.011, 6.292, 8.959], [1.688, 6.652, 10.456], [6.606, 6.358, 10.206], [5.508, 2.968, 6.326], [3.951, 5.722, 11.925], [10.183, 0.298, 5.86], [0.75, 9.684, 6.423], [4.953, 0.424, 5.791], [7.99, 7.122, 9.752], [9.308, 1.839, 7.808], [4.086, 3.706, 9.492], [9.922, 0.455, 10.337], [5.29, 3.983, 10.672], [0.666, 5.363, 5.351], [6.073, 1.426, 6.473], [3.725, 6.947, 6.656], [9.153, 5.271, 6.625], [5.13, 4.514, 8.465], [2.709, 4.574, 9.327], [9.56, 0.87, 11.911], [10.303, 4.247, 6.166], [4.221, 5.457, 6.199], [10.044, 3.528, 9.858], [0.818, 0.133, 9.475], [8.289, 7.484, 12.861], [6.634, 4.741, 10.029], [3.804, 10.355, 8.058], [0.347, 1.617, 12.533], [2.442, 7.147, 5.72], [4.506, 8.368, 6.419], [0.769, 9.697, 8.056], [0.193, 8.203, 5.957], [7.932, 8.831, 12.074], [6.394, 9.321, 12.317], [7.91, 7.113, 8.12], [4.909, 0.551, 9.008], [3.841, 10.485, 12.398], [7.689, 4.542, 8.691], [4.167, 2.075, 9.34], [3.37, 6.848, 8.253], [1.473, 9.362, 13.223], [9.315, 6.206, 10.138], [7.22, 9.487, 16.786], [1.557, 6.978, 23.123], [1.548, 2.976, 21.555], [1.556, 5.501, 21.739], [5.054, 1.724, 23.135], [1.028, 1.463, 19.185], [0.946, 3.405, 13.178], [3.306, 5.828, 23.555], [1.502, 3.346, 19.5], [2.368, 7.121, 18.152], [7.652, 5.61, 14.795], [6.804, 4.387, 22.029], [6.806, 0.576, 23.562], [1.553, 1.721, 23.135], [8.552, 10.755, 21.741], [8.552, 9.602, 17.76], [3.731, 1.568, 19.06], [3.358, 9.434, 19.858], [4.453, 8.97, 14.975], [8.477, 8.288, 19.443], [2.467, 0.996, 17.543], [8.555, 6.977, 23.126], [5.051, 8.225, 21.548], [1.554, 10.756, 21.734], [3.299, 3.589, 15.933], [3.303, 3.018, 23.51], [8.55, 2.978, 21.55], [9.583, 3.318, 14.468], [1.593, 8.473, 19.383], [6.807, 8.267, 23.503], [8.554, 1.726, 23.134], [5.056, 10.752, 21.746], [3.304, 4.386, 22.034], [6.779, 4.162, 19.809], [6.354, 3.498, 13.091], [11.064, 1.211, 16.536], [4.578, 4.491, 14.695], [6.804, 9.639, 22.031], [10.304, 9.642, 22.02], [3.942, 8.05, 16.592], [5.0, 3.229, 19.311], [4.754, 3.806, 17.359], [5.055, 6.972, 23.13], [3.298, 8.27, 23.5], [10.297, 3.022, 23.511], [8.55, 8.227, 21.54], [0.651, 6.67, 16.969], [3.286, 4.198, 19.909], [10.306, 5.832, 23.553], [5.054, 5.501, 21.74], [1.487, 3.908, 15.071], [10.305, 8.273, 23.49], [5.101, 10.264, 19.095], [5.051, 2.974, 21.55], [3.303, 9.638, 22.026], [6.19, 1.068, 13.966], [10.292, 4.317, 19.843], [10.346, 7.538, 18.511], [7.998, 6.482, 18.845], [8.496, 4.608, 18.785], [10.306, 0.578, 23.551], [6.805, 5.826, 23.554], [10.199, 9.56, 19.886], [6.856, 9.479, 19.937], [10.15, 0.424, 18.17], [3.3, 0.576, 23.554], [5.992, 8.902, 17.667], [8.554, 5.505, 21.738], [1.557, 8.227, 21.537], [6.802, 3.018, 23.504], [10.303, 4.389, 22.034], [9.085, 2.156, 17.979], [6.2, 1.548, 18.874], [3.447, 1.658, 15.761], [10.137, 4.965, 17.236], [6.064, 5.038, 16.042], [7.429, 3.849, 17.131], [4.926, 0.289, 15.25], [3.982, 10.127, 17.299], [5.91, 1.347, 11.471], [1.976, 3.251, 17.52], [10.436, 3.156, 16.263], [6.804, 0.554, 16.435], [8.276, 4.308, 13.403], [7.307, 2.021, 17.49], [2.191, 7.408, 15.684], [8.397, 7.298, 14.668], [10.194, 7.35, 15.222], [7.542, 8.65, 15.489], [4.451, 4.225, 12.829], [1.24, 7.794, 14.142], [8.99, 9.98, 12.526], [1.39, 9.756, 17.844]]}, "run_times": ["melt and quench of 2 cells with the learned potential PET-MAD, 64 runs (164 atoms): 2,582 to 6,351 s each on 4 vCPUs (AMD EPYC, Intel Xeon).", "r²SCAN relaxation, 127 runs (164 atoms): 113 to 1,102 s each on 16 vCPUs (AMD EPYC, Intel Xeon).", "HSE06 single point, 4 runs (164 atoms): 692 to 893 s each on 16 vCPUs (AMD EPYC, Intel Xeon)."]}